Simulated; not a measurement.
{"formula": "C10H8Cl2N8Zn", "space_group": "Cc", "property": "band gap", "method": {"name": "HSE06, without phonons or spin–orbit coupling, but for the values that name the coupling", "program": "dft", "known_error": "In our tests on crystals of molecules or rare-gas atoms, HSE06's gap was 2 to 4.6 eV narrower than our G₀W₀'s and 3.8 narrower than one measured band gap, though 0.3 above one edge of absorption."}, "notes": ["HSE06's band edges were sought on its k-mesh, at points where the ground state's bands lie at or near their edges, and where its own levels pointed to a narrower gap. So a place that symmetry doesn't fix is usually taken from those bands, and is only rough.", "Coordinates of k are in the reciprocal axes of the conventional cell."], "values": {"band_gap_eV": 4.49, "gap_type": "indirect", "valence_top_at": "Γ", "conduction_bottom_at": "near k = (0.26, 1, −0.04)", "least_direct_gap_eV": 4.58, "least_direct_gap_at": "near k = (0.53, 0.17, 0.17)", "band_gap_with_spin_orbit_eV": 4.48}, "structure": {"cell": {"a": 6.625, "b": 11.775, "c": 16.873, "beta": 95.8}, "sites": [["Zn", "4a", 0.0011, 0.0668, 0.0007], ["C", "4a", 0.0315, 0.1617, 0.6763], ["C", "4a", 0.0918, 0.1109, 0.8306], ["C", "4a", 0.1209, 0.1512, 0.2095], ["C", "4a", 0.2318, 0.1711, 0.7895], ["C", "4a", 0.2442, 0.0868, 0.1657], ["C", "4a", 0.3459, 0.1544, 0.9145], ["C", "4a", 0.3626, 0.1305, 0.3182], ["C", "4a", 0.3999, -0.0097, 0.0823], ["C", "4a", 0.4152, 0.4242, 0.287], ["C", "4a", 0.4285, 0.0488, 0.2053], ["N", "4a", 0.0237, 0.4888, 0.1507], ["N", "4a", 0.168, 0.1018, 0.9096], ["N", "4a", 0.184, 0.172, 0.2861], ["N", "4a", 0.2068, 0.1981, 0.7129], ["N", "4a", 0.2301, 0.0481, 0.0881], ["N", "4a", 0.3917, 0.1959, 0.8441], ["N", "4a", 0.3884, 0.3977, 0.2093], ["N", "4a", 0.4922, 0.0685, 0.2812], ["H", "4a", 0.0183, 0.2543, 0.3324], ["H", "4a", 0.0012, 0.1804, 0.6132], ["H", "4a", 0.1667, 0.4484, 0.1626], ["H", "4a", 0.2966, 0.4728, 0.3117], ["H", "4a", 0.4052, 0.1504, 0.3805], ["H", "4a", 0.4478, 0.1649, 0.9682], ["H", "4a", 0.4393, 0.0525, 0.5294], ["H", "4a", 0.4759, 0.3132, 0.6854], ["Cl", "4a", 0.3076, 0.4137, 0.9775], ["Cl", "4a", 0.314, 0.2793, 0.519]], "relaxed_in": "r²SCAN+rVV10", "starting_structure": "a measured one from the Crystallography Open Database"}, "ground_state": {"method": "r²SCAN+rVV10", "program": "dft", "energy_above_hull_meV_per_atom": 172, "band_gap_eV": 3.55, "magnetic_order": "none"}, "notes_on_the_results": {"notes": ["The gap with spin–orbit coupling is HSE06's, less the 0.01 eV that the coupling takes from the gap in r²SCAN on this structure.", "The remaining notes are on the crystal's structure and ground state.", "Its volume ends 5% smaller than in the measured structure from which it began. The calculation leaves out thermal and zero-point expansion."]}, "run_times": {"this_property": ["HSE06 single point with band energies (58 atoms, 9 k-points, bands at 7 k-points): 1.7 min on 16 vCPUs (Intel Xeon).", "r²SCAN single point, 2 runs (58 atoms): 13 s (16 k-points) and 42 s (75 k-points) on 16 vCPUs (Intel Xeon).", "r²SCAN single point with band energies, 2 runs (58 atoms, 16 k-points): 48 s (bands at 37 k-points) and 68 s (bands at 36 k-points) on 16 vCPUs (Intel Xeon).", "r²SCAN+SOC single point with band energies (58 atoms, 16 k-points, with a search for the band edges over many further k-points): 3.4 min on 16 vCPUs (Intel Xeon).", "Together these used 2.1 vCPU-hours.", "Of these, the runs added for a study of the band edges with spin–orbit coupling (methods run: r²SCAN, r²SCAN+SOC) used 99 vCPU-minutes.", "A calculation may also rest on runs that weren't added for it."]}}